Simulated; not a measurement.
{"formula": "WFeSi", "space_group": "Pnma", "property": "altermagnetism and spin splitting", "method": {"name": "r²SCAN", "program": "The DFT code and BoltzTraP2 26.3.1", "known_error": "Its classing of a given order agreed with a second analysis for all 137 antiferromagnets in our tests, and r²SCAN overstated the largest splitting by 40% in the one metal that we set against photoemission (Yang et al., arXiv:2405.12575)."}, "notes": ["The remaining notes are on the crystal's structure and ground state.", "r²SCAN puts the magnetic metals Cr, Fe and Co too low in energy beside many of their compounds, so one that has been made can seem unstable, most of all where that element is among its competing phases.", "r²SCAN can give a metal moments that are too large, or that the real one lacks, and can choose the wrong order."], "values": {"is_altermagnet": true, "largest_spin_moment_within_a_sphere_μB": 2.08, "wave_type": "d", "mean_splitting_in_the_top_1_eV_of_filled_states_eV": 0.078, "mean_splitting_in_the_bottom_1_eV_of_empty_states_eV": 0.051, "largest_splitting_in_those_filled_states_eV": 0.496, "largest_spin_polarisation_of_a_current_percent": 11, "is_clearly_below_other_sorts_of_order": null, "best_other_order_less_best_altermagnet_meV_per_magnetic_atom": 9.2}, "structure": {"cell": {"a": 6.239, "b": 3.398, "c": 7.278}, "sites": [["W", "4c", 0.0315, 0.25, 0.1635], ["Fe", "4c", 0.1389, 0.25, 0.5625], ["Si", "4c", 0.2679, 0.25, 0.8658]], "relaxed_in": "r²SCAN", "starting_structure": "a calculated one from the Open Quantum Materials Database"}, "ground_state": {"method": "r²SCAN", "program": "dft", "energy_above_hull_meV_per_atom": 94, "magnetic_order": "antiferromagnetic"}, "notes_on_the_results": {"notes": ["In the calculated order, spins are parallel out to 3.40 Å, and opposed in all of the Fe–Fe pairs at 4.15 Å and in all at 4.25 Å. The real crystal's pattern can be another.", "It is an altermagnet, of d-wave type. No translation or inversion takes one spin's atoms to the other's, but a twofold screw rotation does. So the two spins' bands are split, with a sign that changes across two surfaces through Γ. Of the orders that were searched, the best that isn't an altermagnet lies 9.2 meV per Fe higher. An order that alternates from cell to cell is no altermagnet. For each of the 7 distinct ways to double the cell, the one that is most like this order was also run, with no atom moved from this order's own relaxed structure. The lowest of those, which alternates across the (101) planes, lies 11 meV per Fe higher. The energy that is given for the best other order counts the lowest of the doubled cells too.", "The splittings leave out spin–orbit coupling, and are between each band and the same band of the other spin at its k-point. A mean splitting is over a mesh of 1,009 k-points that is skewed to keep off the planes where symmetry allows no splitting. The largest splitting found in the top 1 eV of the filled states is 0.50 eV, between 0.00 and +0.49 eV from the Fermi level, at a point near k = (0.23, 0, 0.26). Bands are paired in order of energy, which understates a splitting where they cross. By BoltzTraP2, at 300 K and with one relaxation time for both spins, a current is polarised by up to 11%, one way along [3 0 2] and the other way along [3 0 −2]. Here k is in the reciprocal axes of the conventional cell.", "The remaining notes are on the crystal's structure and ground state.", "The crystal lies 94 meV per atom above another structure of this formula, one from our own calculations in space group Cmcm."]}, "run_times": {"this_property": ["r²SCAN single point with band energies (12 atoms, 600 k-points, bands at 504 k-points, spin-polarised): 39 s on 16 vCPUs (AMD EPYC).", "BoltzTraP2, band interpolation and Boltzmann transport for one spin (12 atoms, 8 bands, 371 irreducible k-points): 3 s on 16 vCPUs (AMD EPYC).", "r²SCAN single point, 8 runs (spin-polarised): from 17 s (12 atoms, 320 k-points) to 45 s (24 atoms, 160 k-points) on 16 vCPUs, summing to 4.0 min.", "Together these used 75 vCPU-minutes."]}}